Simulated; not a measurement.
{"formula": "Fe3Al2Si3O12", "space_group": "Cc", "property": "a calculation that gave no result", "of": {"calculation": "magnetocrystalline anisotropy", "settings": {"functional": "r2SCAN", "self-consistent": false}}, "method": {"name": "magnetocrystalline anisotropy, for the crystal as relaxed in r²SCAN+U (U = 2.5 eV on Fe)", "program": "dft"}, "notes": ["The remaining notes are on the crystal's structure and ground state.", "The measured crystal that matches it was made under high pressure, and may be only metastable at normal pressure.", "In our tests on oxides, the gap in r²SCAN with a U missed measured ones by 0.5 eV on average, and was about as often too wide as too narrow.", "r²SCAN+U can choose the wrong magnetic order, or give one to a crystal that really has none.", "With a U, an order of the d orbitals can distort a crystal far more than it really does."], "caution": "The crystal's structure or ground state is in some doubt; see the notes after the results.", "structure": {"cell": {"a": 16.314, "b": 11.537, "c": 11.535, "beta": 134.99}, "sites": [["Fe", "4a", 0, 0.0018, 0], ["Fe", "4a", 0.0002, 0.4979, 0.2502], ["Fe", "4a", 0.123, 0.2524, 0.2493], ["Fe", "4a", 0.2464, 0.375, 0.6198], ["Fe", "4a", 0.2509, 0.1249, 0.125], ["Fe", "4a", 0.3731, 0.2479, 0.9995], ["Al", "4a", 0.2479, 0.0009, 0.373], ["Al", "4a", 0.2488, 0.4985, 0.8726], ["Al", "4a", 0.4965, 0.2512, 0.8723], ["Al", "4a", 0.499, 0.2497, 0.3744], ["Si", "4a", 0.123, 0.2495, 0.7472], ["Si", "4a", 0.2474, 0.125, 0.6235], ["Si", "4a", 0.2483, 0.375, 0.1239], ["Si", "4a", 0.373, 0.2504, 0.4973], ["Si", "4a", 0.4971, 0.0003, 0.9971], ["Si", "4a", 0.4969, 0.4997, 0.2469], ["O", "4a", 0.0324, 0.1994, 0.5598], ["O", "4a", 0.0327, 0.2982, 0.7548], ["O", "4a", 0.0447, 0.4024, 0.453], ["O", "4a", 0.0464, 0.0972, 0.8874], ["O", "4a", 0.0947, 0.0486, 0.2544], ["O", "4a", 0.0952, 0.4531, 0.1863], ["O", "4a", 0.1502, 0.2163, 0.4777], ["O", "4a", 0.1505, 0.2855, 0.076], ["O", "4a", 0.1983, 0.0338, 0.6712], ["O", "4a", 0.2003, 0.4657, 0.9779], ["O", "4a", 0.2125, 0.3471, 0.7864], ["O", "4a", 0.2144, 0.1526, 0.8874], ["O", "4a", 0.2813, 0.3477, 0.4532], ["O", "4a", 0.2829, 0.1527, 0.3581], ["O", "4a", 0.296, 0.0347, 0.5741], ["O", "4a", 0.2984, 0.4656, 0.2707], ["O", "4a", 0.3449, 0.2151, 0.7704], ["O", "4a", 0.3453, 0.2831, 0.173], ["O", "4a", 0.4001, 0.0489, 0.9914], ["O", "4a", 0.4002, 0.4488, 0.0601], ["O", "4a", 0.4467, 0.4026, 0.7862], ["O", "4a", 0.4489, 0.0975, 0.3583], ["O", "4a", 0.4637, 0.2025, 0.686], ["O", "4a", 0.4643, 0.2995, 0.4918]], "relaxed_in": "r²SCAN+U (U = 2.5 eV on Fe)", "starting_structure": "a measured one from the Crystallography Open Database"}, "ground_state": {"method": "r²SCAN+U", "program": "dft", "energy_above_hull_meV_per_atom": 0, "magnetic_order": "ferrimagnetic", "kind_of_order_is_decided_in_this_method": false}, "notes_on_the_results": {"notes": ["The anisotropy is not settled, since the spins' response to spin–orbit coupling comes out unstable. An unstable response may be the method's fault, or the calculated collinear order may be no minimum.", "The remaining notes are on the crystal's structure and ground state.", "The crystal's structure is within 0.1 Å of space group Ia-3d.", "The crystal's relaxation began in space group Ia-3d with 80 atoms in the primitive cell, and didn't keep that symmetry.", "The magnetic order is undecided, since the lowest states are too close to rank with confidence. Its opposed Fe moments are equal, as in an antiferromagnet, and it counts as ferrimagnetic only because no symmetry relates their sites."]}, "run_times": {"this_calculation": ["r²SCAN single point with force-theorem magnetic anisotropy, stopped by an error, 3 runs (80 atoms, 16 k-points, spin-polarised): 7.5 to 26 min each on 16 vCPUs (AMD EPYC), summing to 42 min."]}}